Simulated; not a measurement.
{"formula": "Na4Cd3PaO8", "space_group": "R-3m", "property": "plasma frequency and Fermi velocity", "method": {"name": "r²SCAN", "program": "The DFT code and BoltzTraP2 26.3.1", "known_error": "In our tests on 28 metals, its plasma frequencies missed the measured ones by 13% in the median and were mostly too high, most of all in the magnets Fe and FeSn, at 1.7 and 2.6 times the measured."}, "notes": ["BoltzTraP2 interpolated the bands from 781 irreducible k-points. The sums over the Fermi surface are at 300 K, without spin–orbit coupling. The plasma frequency is Drude's, unscreened. All electrons are taken to have one mean free path λ, which isn't calculated. Correlations that make electrons heavier are left out.", "In reality an actinide's 5f bands are much changed by spin–orbit coupling and by correlation, which are left out, so these figures are only a rough guide wherever those bands reach the Fermi level.", "These are the figures of the magnetic order that is given, and can change much with that order.", "The remaining notes are on the crystal's structure and ground state.", "Few compounds of Pa have been made, so a missing competing phase is likelier than usual.", "Without a U, r²SCAN can turn an insulating oxide or halide with moments into a metal.", "r²SCAN can give a metal moments that are too large, or that the real one lacks, and can choose the wrong order."], "caution": "The crystal's structure or ground state is in some doubt; see the notes after the results.", "structure": {"cell": {"a": 6.667, "c": 16.617}, "sites": [["Na", "3a", 0, 0, 0], ["Na", "9e", 0.5, 0, 0], ["Cd", "9d", 0.5, 0, 0.5], ["Pa", "3b", 0, 0, 0.5], ["O", "6c", 0, 0, 0.2361], ["O", "18h", 0.1556, 0.8444, 0.5765]], "relaxed_in": "r²SCAN", "starting_structure": "a calculated one from the Alexandria database"}, "values": {"plasma_frequency_eV": 0.96, "rms_fermi_velocity_1e5_m_per_s": 1.59, "resistivity_times_mean_free_path_1e-16_ohm_m2": 90.1, "lowest_plasma_frequency_eV": 0.26, "highest_plasma_frequency_eV": 1.16, "resistivity_times_mean_free_path_along_best_axis_1e-16_ohm_m2": 62.0, "resistivity_times_mean_free_path_along_worst_axis_1e-16_ohm_m2": 957, "spin_polarisation_of_current_percent": -100}, "ground_state": {"method": "r²SCAN", "program": "dft", "energy_above_hull_meV_per_atom": 40, "magnetic_order": "ferromagnetic", "kind_of_order_is_decided_in_this_method": false}, "notes_on_the_results": {"notes": ["The plasma frequency is 1.16 eV in the ab plane and 0.26 along c, with a root mean square of 0.96.", "The resistivity times λ is 62.0 × 10⁻¹⁶ Ω m² in the ab plane and 957 along c, with a harmonic mean of 90.1.", "The mean plasma frequency is 0.01 eV for the majority spin and 0.96 eV for the minority spin, which add in squares. In these sums the two spins have 0.00 and 0.19 states per eV and atom. With one relaxation time, the current's spin polarisation is 100%, in favour of the minority spin.", "The remaining notes are on the crystal's structure and ground state.", "The magnetic order is undecided, since the lowest states are too close to rank with confidence.", "The ground state's Fermi level lies about 0.2 eV below a gap of about 2.7 eV, with 1 hole between them for every 16 atoms.", "Spin–orbit coupling takes the ground state's density of states at the Fermi level from 0.23 to 0.30 per eV per atom."]}, "run_times": {"this_property": ["r²SCAN single point with band energies, 8 runs (16 atoms, 1,024 k-points, spin-polarised): from 36 s (bands at 111 k-points) to 1.9 min (bands at 320 k-points) on 16 vCPUs (Intel Xeon), summing to 11 min.", "BoltzTraP2, band interpolation and Boltzmann transport, 4 runs (16 atoms, 12 bands): from 5 s (111 irreducible k-points) to 10 s (781 irreducible k-points) on 4 vCPUs (AMD EPYC), summing to 26 s.", "Together these used 2.9 vCPU-hours."]}}